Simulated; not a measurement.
{"formula": "YRhSbO", "space_group": "P4/nmm", "property": "electric field gradients and quadrupole couplings", "method": {"name": "r²SCAN", "program": "dft", "known_error": "In our tests on 74 crystals, 83 quadrupole couplings of various elements lay typically 10% from the measured ones, and within 25% four times in five, though small ones can be far off."}, "notes": ["The gradients are for atoms at rest. Vzz is the tensor's principal value of largest size. A coupling is the size of eQVzz/h, for the isotope's tabulated quadrupole moment Q (Stone, IAEA, INDC(NDS)-0833, 2021).", "Spin–orbit coupling is left out, which can move the gradients at and beside Sb. In our tests it moved some heavy elements' by next to nothing, and Bi's in Bi₂Se₃ by over half."], "caution": "Some of these results are doubtful; see the notes after them.", "structure": {"origin_choice": 2, "cell": {"a": 4.1, "c": 8.706}, "sites": [["Y", "2c", 0.25, 0.25, 0.3843], ["Rh", "2a", 0.75, 0.25, 0], ["Sb", "2c", 0.25, 0.25, 0.8214], ["O", "2b", 0.75, 0.25, 0.5]], "relaxed_in": "r²SCAN", "starting_structure": "a guess, made by putting other elements into a known structure and scaling its cell"}, "values": {"sites": {"Y": {"Vzz_1e21_V_per_m2": 9.04, "asymmetry": 0.0}, "Rh": {"Vzz_1e21_V_per_m2": 4.21, "asymmetry": 0.0}, "Sb": {"Vzz_1e21_V_per_m2": -9.4, "asymmetry": 0.0, "Vzz_axis": "along c", "isotope": "121Sb", "quadrupole_coupling_size_MHz": 123, "highest_NQR_line_MHz": 37.0}, "O": {"Vzz_1e21_V_per_m2": 0.21, "asymmetry": 0.0, "isotope": "17O", "quadrupole_coupling_size_MHz": 0.131, "highest_NQR_line_MHz": 0.039}}}, "ground_state": {"method": "r²SCAN", "program": "dft", "energy_above_hull_meV_per_atom": 99, "magnetic_order": "none"}, "notes_on_the_results": {"notes": ["By Löwdin's projections, Sb's p orbital along the axis of Vzz holds 1.19 electrons, and the two across it 1.17 each on average. These counts move charge from anions to cations, so they compare only between sites with like neighbours, and to about 0.03 electron. In our tests an imbalance of under 0.2 electron followed the gradient poorly.", "At Y, Rh and O, a coarser mesh of k-points may change the gradient by up to a quarter, or by 0.04 × 10²¹ V/m² where it is small."]}, "run_times": {"this_property": ["r²SCAN single point with electric field gradients (8 atoms, 2,700 k-points): 14 s on 16 vCPUs (AMD EPYC).", "r²SCAN single point with electric field gradients (8 atoms, 1,210 k-points): 19 s on 4 vCPUs (AMD EPYC).", "r²SCAN single point (8 atoms, 576 k-points): 16 s on 4 vCPUs (AMD EPYC).", "Together these used 6.1 vCPU-minutes."]}}